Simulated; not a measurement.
{"formula": "C11H7ClFN3O", "space_group": "Cc", "property": "spin–orbit splittings at the band edges", "method": {"name": "r²SCAN with spin–orbit coupling", "program": "dft", "known_error": "In our tests on 11 semiconductors with no atom heavier than tellurium, r²SCAN's split-off energies were typically 5% under the measured ones (in Carrier and Wei, arXiv:cond-mat/0403409), while its gaps are usually too narrow, and its spin splittings have had only one test against measurement (Sakano et al., arXiv:1205.3005)."}, "notes": ["The bands, and so the gap, were made self-consistent with spin–orbit coupling, with no atom moved.", "The remaining notes are on the crystal's structure and ground state.", "In a crystal of molecules, the gap in r²SCAN+rVV10 was typically 35 to 45% narrower than by G₀W₀ in our tests."], "structure": {"cell": {"a": 18.571, "b": 3.741, "c": 14.762, "beta": 100.84}, "sites": [["C", "4a", 0, -0.0003, 0], ["C", "4a", 0.0082, 0.0204, 0.3487], ["C", "4a", 0.1623, 0.3999, 0.0653], ["C", "4a", 0.1696, 0.3388, 0.1587], ["C", "4a", 0.2175, 0.2773, 0.0222], ["C", "4a", 0.2294, 0.1641, 0.2092], ["C", "4a", 0.2794, 0.0965, 0.0699], ["C", "4a", 0.2841, 0.0427, 0.1647], ["C", "4a", 0.3954, 0.2007, 0.553], ["C", "4a", 0.4343, 0.3131, 0.4775], ["C", "4a", 0.4421, 0.3339, 0.3259], ["H", "4a", 0.0223, 0.0659, 0.5715], ["H", "4a", 0.0376, 0.1044, 0.2954], ["H", "4a", 0.1164, 0.4547, 0.5258], ["H", "4a", 0.2333, 0.1205, 0.2823], ["H", "4a", 0.3304, 0.1027, 0.7025], ["H", "4a", 0.32, 0.0032, 0.9512], ["H", "4a", 0.4198, 0.2699, 0.2546], ["O", "4a", 0.4208, 0.2657, 0.6341], ["N", "4a", 0.0369, 0.1053, 0.4356], ["N", "4a", 0.3315, 0.0262, 0.5209], ["N", "4a", 0.405, 0.2308, 0.3901], ["Cl", "4a", 0.2085, 0.3572, 0.9049], ["F", "4a", 0.1161, 0.4589, 0.2018]], "relaxed_in": "r²SCAN+rVV10", "starting_structure": "a measured one from the Crystallography Open Database"}, "values": {"r²SCAN_gap_without_the_coupling_eV": 2.52, "r²SCAN_gap_with_the_coupling_eV": 2.52, "valence_top_at": "Γ", "conduction_bottom_at": "Γ", "valence_spin_splitting_meV": 0, "valence_spin_splitting_coefficient_α_eV_Å": "under 0.05", "conduction_spin_splitting_meV": 0, "conduction_spin_splitting_coefficient_α_eV_Å": "under 0.05"}, "ground_state": {"method": "r²SCAN+rVV10", "program": "dft", "energy_above_hull_meV_per_atom": 317, "magnetic_order": "none"}, "notes_on_the_results": {"notes": ["Without the coupling, neither edge is a threefold level that lies clear of the other bands, so no split-off energy is given.", "Spins at the valence edge: the band's two branches lie within 1 meV of each other. Near Γ they have no splitting that is linear in k, or one with a coefficient under 0.05 eV Å.", "Spins at the conduction edge: the band's two branches lie within 1 meV of each other. Near Γ they have no splitting that is linear in k, or one with a coefficient under 0.05 eV Å."]}, "run_times": {"this_property": ["r²SCAN single point, 2 runs (48 atoms): 8 s (24 k-points) and 26 s (80 k-points) on 16 vCPUs (Intel Xeon).", "r²SCAN single point with band energies, 2 runs (48 atoms, 24 k-points): 12 s (bands at 5 k-points) and 20 s (bands at 62 k-points) on 16 vCPUs (Intel Xeon).", "r²SCAN+SOC single point with band energies (48 atoms, 24 k-points, with a search for the band edges over many further k-points): 2.4 min on 16 vCPUs (Intel Xeon).", "Together these used 56 vCPU-minutes."]}}